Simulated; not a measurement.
{"formula": "MgFeV(P2O7)2", "space_group": "P1", "property": "refractive index and optical absorption", "method": {"name": "r²SCAN+U by independent particles, moved to HSE06's gap, without excitons, local fields, phonons or spin–orbit coupling", "program": "dft", "known_error": "We have no test on magnets, and in our tests on 54 other crystals with direct gaps over 1.2 eV, it missed the refractive index measured below the gap by 3% on average."}, "notes": ["HSE06 can hold up moments and open a false gap in a compound that is really a metal, as many with one d electron or a mixed valence are.", "The onsets share the error of HSE06's gap. In our tests on 44 magnetic insulators of 3d metals, HSE06 missed the measured gap, mostly an edge of absorption, by 0.7 eV on average, and was usually too wide.", "The remaining notes are on the crystal's structure and ground state.", "In our tests on oxides, the gap in r²SCAN with a U missed measured ones by 0.5 eV on average, and was about as often too wide as too narrow.", "r²SCAN+U can choose the wrong magnetic order, or give one to a crystal that really has none."], "caution": "Some of these results are doubtful; see the notes after them.", "structure": {"cell": {"a": 4.916, "b": 6.769, "c": 8.079, "alpha": 93.91, "beta": 92.62, "gamma": 105.58}, "sites": [["Mg", "1a", -0.0154, 0.0006, 0.0021], ["Fe", "1a", 0.7456, 0.4897, 0.167], ["V", "1a", 0.8001, 0.0647, 0.6184], ["P", "1a", 0.1629, 0.2612, 0.3144], ["P", "1a", 0.2011, 0.8564, 0.4038], ["P", "1a", 0.411, 0.3142, 0.8084], ["P", "1a", 0.4507, 0.7447, 0.9122], ["O", "1a", 0.0217, 0.2739, 0.4727], ["O", "1a", 0.0386, 0.8854, 0.5531], ["O", "1a", 0.0689, 0.6561, 0.2994], ["O", "1a", 0.1046, 0.1817, 0.807], ["O", "1a", 0.1708, 0.0246, 0.2708], ["O", "1a", 0.1747, 0.7821, 0.9522], ["O", "1a", 0.3929, 0.5426, 0.7886], ["O", "1a", 0.4648, 0.3964, 0.3187], ["O", "1a", 0.5146, 0.8975, 0.4448], ["O", "1a", 0.5466, 0.3085, 0.9801], ["O", "1a", 0.5737, 0.259, 0.6681], ["O", "1a", 0.6369, 0.7233, 0.0668], ["O", "1a", 0.645, 0.9147, 0.825], ["O", "1a", 0.9812, 0.2751, 0.1564]], "relaxed_in": "r²SCAN+U (U = 2.5 eV on Fe and 1 eV on V)", "starting_structure": "a calculated one from the Alexandria database"}, "values": {"refractive_index_at_long_wavelengths": 1.69, "electronic_permittivity": 2.87, "refractive_index_at_589_nm": 1.74, "refractive_index_at_589_nm_by_polarisation": {"at 16° from b": 1.7, "at 26° from c": 1.74, "at 33° from a": 1.78}, "birefringence_at_long_wavelengths": 0.062, "birefringence_at_589_nm": 0.079, "abbe_number": null, "onset_of_direct_absorption_at_1_per_μm_eV": 2.45, "onset_above_band_gap_eV": 0.01, "onset_of_direct_absorption_at_10_per_μm_eV": 4.7, "direct_absorption_at_589_nm_per_μm": 0, "efficiency_of_an_ideal_solar_cell_0.5_μm_thick_by_direct_absorption_percent": 9.5}, "ground_state": {"method": "r²SCAN+U", "program": "dft", "energy_above_hull_meV_per_atom": 30, "magnetic_order": "ferrimagnetic", "kind_of_order_is_decided_in_this_method": false}, "notes_on_the_results": {"notes": ["Every transition is moved up by 1.23 eV, which makes the least direct gap 2.45 eV, as in HSE06. That is also its band gap, to within 0.02 eV.", "The transition across r²SCAN+U's least direct gap, at Γ, is forbidden or nearly so: its Kane energy 2|p|²/m is under 0.01 eV. No transition at that point up to 3.0 eV higher has a mean Kane energy of 1 eV.", "The polarisations' onsets lie close together: their spread, from where one reaches 1 per μm to where all do, is 0.04 eV.", "Up to 9 eV, the mean ε₂, smoothed by 0.1 eV, has peaks of 0.32 at 2.6 eV, 1.3 at 5.0 eV and 1.2 at 8.2 eV.", "The mean index rises by 0.0462 from 656 to 486 nm, for an Abbe number of 16.0, which doesn't count, since the crystal absorbs at or near those wavelengths.", "Sunlight (AM1.5G) offers 7.0 mA/cm² above the band gap of 2.44 eV, of which a film 500 nm thick on a mirror, with no reflection at its front, absorbs 4.8. With only the radiative loss of a perfect absorber with that gap, a film's efficiency would be 9.5%. That is as uncertain as the absorption near the edge.", "The shift exceeds the gap that it corrects, so the strength of the absorption near the edge is uncertain. Where that absorption is strong, the index is uncertain too, even at long wavelengths. In a magnet one shift for all transitions is crude, and those within an ion's own shell, which colour many such crystals, are missing.", "The remaining notes are on the crystal's structure and ground state.", "The magnetic order is undecided, since the lowest states are too close to rank with confidence."]}, "run_times": {"this_property": ["HSE06 single point with band energies (21 atoms, 30 k-points, bands at 8 k-points, spin-polarised): 98 s on 16 vCPUs (AMD EPYC).", "r²SCAN+U single point with independent-particle optics (21 atoms, 160 k-points, 141 bands, k·p interpolation between the k-points, spin-polarised): 2.7 min on 16 vCPUs (AMD EPYC).", "r²SCAN+U single point with independent-particle optics (21 atoms, 160 k-points, 1 k-point for the optics, 37 empty bands, spin-polarised): 2.7 min on 16 vCPUs (AMD EPYC).", "Together these used 1.9 vCPU-hours."]}}